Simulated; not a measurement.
{"formula": "GeNF", "space_group": "Cmc2_1", "property": "second-order optical susceptibility", "method": {"name": "r²SCAN perturbation theory to third order, for the electrons at low frequency with the ions held, on the structure from r²SCAN+rVV10", "program": "The DFT code, with our own scripts for the figures over directions", "known_error": "In our tests on 17 crystals with gaps over 1.5 eV in r²SCAN, a main entry was typically 15% from the one measured with infrared light and at worst 3 times it, in NaNO₂, and small entries were far rougher."}, "notes": ["The response has local fields but no excitons, and keeps r²SCAN's own gap, which is about 3.4 eV on its k-mesh, though a mesh can miss the band edges.", "d is half of χ⁽²⁾, in Voigt's notation with x, y and z along a, b and c. Symmetry, and Kleinman's at low frequency, gives the entries that aren't listed, and all change sign in the inverted crystal.", "A powder's d is Kurtz and Perry's root mean square over orientations, which ignores phase matching. The largest d is a size, without its sign.", "Miller's ratio is the powder's d over the cube of the mean linear susceptibility.", "The remaining notes are on the crystal's structure and ground state.", "The gap in r²SCAN+rVV10 is typically 20 to 30% too narrow, by our tests."], "caution": "The crystal's structure or ground state is in some doubt; see the notes after the results.", "values": {"powder_d_pm_per_V": 3.57, "largest_d_with_pump_and_harmonic_polarised_alike_pm_per_V": 6.1, "light_polarised_for_that_d": "at θ = 47° from z and φ = 0° from x", "d_pm_per_V": {"d31": -4.48, "d33": -3.76, "d32": 0.33}, "refractive_indices_for_light_polarised": {"along a": 1.933, "along b": 1.65, "along c": 1.914}, "miller_ratio_pm_per_V": 0.267}, "structure": {"cell": {"a": 3.056, "b": 9.644, "c": 5.147}, "sites": [["Ge", "4a", 0, 0.1917, 0], ["N", "4a", 0, 0.2692, 0.3258], ["F", "4a", 0, 0.0159, 0.0668]], "relaxed_in": "r²SCAN+rVV10", "starting_structure": "a calculated one from the Alexandria database"}, "ground_state": {"method": "r²SCAN+rVV10", "program": "dft", "energy_above_hull_meV_per_atom": 29, "magnetic_order": "none"}, "notes_on_the_results": {"notes": ["The remaining notes are on the crystal's structure and ground state.", "In a separate calculation of its elastic constants at 0 K, a strain lowered the structure's energy, so it came out mechanically unstable. These values are for it undistorted.", "The crystal lies 29 meV per atom above another structure of this formula, one from our own calculations in space group Pca2_1."]}, "run_times": {"this_property": ["r²SCAN DFPT Raman tensors and χ⁽²⁾ with their ground state (6 atoms, 75 k-points, 847-point k-mesh for the density and further k-points of its own for the field's response): 1.9 min on 16 vCPUs (Intel Xeon)."]}}